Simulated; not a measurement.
{"formula": "Cs4Sb2O5", "space_group": "Cm", "property": "relaxed structure and formation energy", "method": {"name": "r²SCAN+rVV10", "program": "dft", "known_error": "On compounds with a large volume per atom in our tests, it missed measured formation enthalpies by 0.06 eV per atom and volumes by 1.7% on average. Its competing phases and elements may have used any of our builds. Put on one zero, their energies agreed within 0.13 meV per atom in nine of ten, but about one magnetic run in fifty ended in another state."}, "notes": ["A learned potential took the relaxation's first steps, and DFT finished it. No distortion of lower symmetry was looked for, except any that an order of spins or orbitals brings, so the crystal may be unstable against one.", "The values with spin–orbit coupling rest on a further run, with no atom moved. All the others leave it out.", "The hull is built from a list of measured and predicted phases of these elements, in the same method. Most of those were relaxed by a learned potential and then loosely by DFT, which in a few left the potential's cell as it was.", "A label such as Cs1 counts that element's sites, in the structure's order.", "The formation energy is relative to bcc Cs, rhombohedral Sb and O₂ molecules.", "A real form can lie above another if it is made at high pressure or temperature. DFT can also misrank two forms, as r²SCAN puts rutile above anatase, and hcp Co above bcc.", "The gap in r²SCAN+rVV10 is typically 20 to 30% too narrow, by our tests."], "structure": {"cell": {"a": 10.508, "b": 6.895, "c": 8.115, "beta": 99.52}, "sites": [["Cs", "2a", 0, 0, 0], ["Cs", "2a", 0.0089, 0, 0.5127], ["Cs", "2a", 0.3316, 0, 0.3497], ["Cs", "2a", 0.6623, 0, 0.6506], ["Sb", "2a", 0.3585, 0, 0.8399], ["Sb", "2a", 0.6562, 0, 0.1825], ["O", "2a", 0.5419, 0, 0.9602], ["O", "4b", 0.0861, 0.2854, 0.287], ["O", "4b", 0.378, 0.2131, 0.6957]], "relaxed_in": "r²SCAN+rVV10", "before_relaxation": {"source": "a calculated one from the Materials Project", "space_group": "Cm", "cell": {"a": 10.681, "b": 6.961, "c": 8.163, "beta": 99.09}, "sites": [["Cs", "2a", 0, 0, 0], ["Cs", "2a", 0.0076, 0, 0.5095], ["Cs", "2a", 0.3326, 0, 0.3487], ["Cs", "2a", 0.6632, 0, 0.6505], ["Sb", "2a", 0.3585, 0, 0.8369], ["Sb", "2a", 0.6542, 0, 0.1778], ["O", "2a", 0.5375, 0, 0.9602], ["O", "4b", 0.0882, 0.2866, 0.2862], ["O", "4b", 0.3793, 0.2124, 0.6941]]}}, "values": {"formation_energy_eV_per_atom": -1.696, "energy_above_hull_meV_per_atom": 11, "cohesive_energy_eV_per_atom": 3.78, "band_gap_eV": 3.07, "gap_is_direct": true, "least_direct_gap_eV": 3.07, "density_g_per_cm3": 4.9, "volume_Å3_per_atom": 26.36, "magnetic_order": "none", "formation_energy_with_spin_orbit_eV_per_atom": -1.692, "band_gap_with_spin_orbit_eV": 3.07, "least_direct_gap_with_spin_orbit_eV": 3.07, "dimensions_of_bonding": 3, "is_polar": true, "nearest_neighbours_Å": {"Sb–O": 1.91, "Cs–O": 2.89}, "neighbours": {"Cs1": "6 O (2 at 3.07, 2 at 3.26 and 2 at 3.50 Å)", "Cs2": "4 O (2 at 2.89 and 2 at 2.95 Å) [CsO₄ square, angles 84 to 94°]", "Cs3": "6 O (2 at 3.14, 2 at 3.17 and 2 at 3.22 Å)", "Cs4": "7 O at 2.98 to 3.40 Å", "Sb1 and Sb2": "3 O at 1.91 to 2.01 Å [SbO₃ trigonal pyramid]", "O1": "2 Sb at 1.99 and 2.01 Å (146° apart) and 3 Cs (1 at 2.99 and 2 at 3.50 Å)", "O2 and O3": "1 Sb at 1.91 Å and 5 Cs at 2.89 to 3.40 Å"}, "shortest_distances_of_other_pairs_Å": {"Cs–Sb": 3.76, "Sb–Sb": 3.83, "Cs–Cs": 3.84}, "lowest_mixture_of_other_formulas": [{"formula": "Cs3SbO3", "space_group": "P2_13", "share_of_atoms": 0.636, "formation_energy_eV_per_atom": -1.708, "structure_is_from": "the Materials Project"}, {"formula": "CsSbO2", "space_group": "C2/c", "share_of_atoms": 0.364, "formation_energy_eV_per_atom": -1.683, "structure_is_from": "the Materials Project"}], "energy_above_that_mixture_meV_per_atom": 3}, "notes_on_the_results": {"notes": ["Through its 3 O, each Sb shares a corner with 1 Sb (Sb–O–Sb 146°). That count leaves out Cs.", "The crystal lies 11 meV per atom above another structure of this formula, one built by analogy with a form of Rb₄Sb₂O₅, in space group Pnma. That structure has a formation energy of −1.707 eV per atom and 25.9 Å³ per atom, and is listed with 44 atoms in its primitive cell. On its own mesh of k-points, that structure's gap is 2.8 eV in r²SCAN+rVV10.", "The relaxed crystal is itself among the listed phases, one from the Materials Project, and the Materials Project or the COD lists a sample in its space group.", "No moments survive from a start with parallel spins.", "The band gap is direct, at Γ."]}, "run_times": {"relaxation_and_ground_state": ["r²SCAN+rVV10 single point, 3 runs (11 atoms): from 8 s (24 k-points) to 23 s (144 k-points) on 4 vCPUs, summing to 50 s.", "r²SCAN+rVV10 relaxation (11 atoms, 36 k-points, 6 steps): 29 s on 4 vCPUs (Intel Xeon Platinum 8175M).", "r²SCAN+rVV10 single point with band energies (11 atoms, 36 k-points, bands at 77 k-points): 13 s on 16 vCPUs (AMD EPYC).", "r²SCAN+rVV10 single point with band energies (11 atoms, 36 k-points, bands at 5 k-points): 9 s on 4 vCPUs (AMD EPYC).", "r²SCAN+rVV10+SOC single point with band energies (11 atoms, 24 k-points, bands at 12 k-points): 17 s on 16 vCPUs (AMD EPYC).", "Together these used 14 vCPU-minutes."]}}